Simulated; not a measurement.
{"formula": "SrC2", "space_group": "C2/c", "property": "Bader charges", "method": {"name": "r²SCAN, with Bader's analysis of the density", "program": "our DFT code", "known_error": "In our tests on over 100 crystals, our DFT code's and VASP's mean charges of an element differed by 0.01 e in the median, and by about 0.3 e at most, in perchlorates, where our DFT code's match a calculation with all the electrons."}, "notes": ["A Bader charge is not an oxidation state: in a salt it's usually smaller, and in an alloy it also counts how the atoms share the space.", "Our own script averages the atoms' charges, and gives any maximum of the density on a bond between two like atoms of a non-metal or metalloid to those atoms.", "The remaining notes are on the crystal's structure and ground state.", "The gap in r²SCAN is typically 20 to 30% too narrow, by our tests."], "values": {"mean_charges_e": {"Sr": 1.59, "C": -0.8}, "mean_basin_volumes_Å3": {"Sr": 18.7, "C": 19.6}}, "structure": {"cell": {"a": 7.04, "b": 4.455, "c": 7.717, "beta": 107.29}, "sites": [["Sr", "4e", 0, 0.1796, 0.25], ["C", "8f", 0.2218, 0.3543, 0.9439]], "relaxed_in": "r²SCAN", "starting_structure": "a calculated one from the Materials Project"}, "ground_state": {"method": "r²SCAN", "program": "our DFT code", "energy_above_hull_meV_per_atom": 0, "magnetic_order": "none"}, "run_times": {"this_property": ["Our DFT code, r²SCAN single point with Bader charges (6 atoms, 324 k-points): 17 s on 4 vCPUs (Intel Xeon)."]}}